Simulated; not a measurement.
{"formula": "BaSrPtO3", "space_group": "C2/m", "property": "infrared spectrum", "method": {"name": "r²SCAN, from the harmonic vibrations at Γ and the Born charges", "program": "dft", "known_error": "In our tests of r²SCAN on 200 measured infrared and Raman lines of 41 crystals, half of the frequencies were within 1.6% and nine in ten within 7%, soft ones worst, but no intensity was compared with a measurement."}, "notes": ["By symmetry, the optical modes are 12Ag + 6Bg, seen in Raman spectra alone; and 5Au + 10Bu, seen in infrared spectra alone.", "Only a few kinds of bond are examined in naming a mode's motion, so it may also stretch others.", "The lines are at their harmonic, transverse frequencies. Stability away from Γ wasn't calculated. Intensities are areas, averaged over directions and for a mole of the formula as it's written. A relative one has the largest as 100, and is null where symmetry forbids the line. Brackets give the direction of the field that is absorbed. Only the main shares of the kinetic energy are given.", "The values leave out spin–orbit coupling."], "caution": "Some of these results are doubtful; see the notes after them.", "values": {"infrared_active_lines": 15, "strongest_line_cm-1": 596, "its_intensity_km_per_mol": 1394, "total_intensity_km_per_mol": 4042, "highest_polar_longitudinal_frequency_cm-1": 692, "lines": [{"frequency_cm-1": 77, "symmetry": "Ag", "relative_intensity": null, "raman_active": true, "kinetic_energy": "Pt 74%, Ba 16%"}, {"frequency_cm-1": 78, "symmetry": "Bg", "relative_intensity": null, "raman_active": true, "kinetic_energy": "Pt 42%, Ba 41%"}, {"frequency_cm-1": 83, "symmetry": "Bg", "relative_intensity": null, "raman_active": true, "kinetic_energy": "Pt 45%, Ba 43%"}, {"frequency_cm-1": 87, "symmetry": "Au (∥ b)", "relative_intensity": 0, "raman_active": false, "kinetic_energy": "Ba 54%, Sr 44%"}, {"frequency_cm-1": 90, "symmetry": "Ag", "relative_intensity": null, "raman_active": true, "kinetic_energy": "Ba 68%, Pt 15%"}, {"frequency_cm-1": 102, "symmetry": "Bg", "relative_intensity": null, "raman_active": true, "kinetic_energy": "Sr 84%, Ba 15%"}, {"frequency_cm-1": 103, "symmetry": "Ag", "relative_intensity": null, "raman_active": true, "kinetic_energy": "Pt 70%, Sr 20%"}, {"frequency_cm-1": 107, "symmetry": "Bu (⊥ b)", "relative_intensity": 4, "raman_active": false, "kinetic_energy": "Ba 57%, Pt 20%, Sr 20%"}, {"frequency_cm-1": 107, "symmetry": "Au (∥ b)", "relative_intensity": 12, "raman_active": false, "kinetic_energy": "Pt 41%, Sr 37%, Ba 16%"}, {"frequency_cm-1": 110, "symmetry": "Bu (⊥ b)", "relative_intensity": 7, "raman_active": false, "kinetic_energy": "Pt 33%, Ba 33%, Sr 31%"}, {"frequency_cm-1": 123, "symmetry": "Ag", "relative_intensity": null, "raman_active": true, "kinetic_energy": "Ba 40%, Sr 34%, Pt 19%"}, {"frequency_cm-1": 142, "symmetry": "Bu (⊥ b)", "relative_intensity": 7, "raman_active": false, "kinetic_energy": "Pt 46%, Sr 35%"}, {"frequency_cm-1": 162, "symmetry": "Ag", "relative_intensity": null, "raman_active": true, "kinetic_energy": "Ba 52%, Sr 22%, O 18%"}, {"frequency_cm-1": 176, "symmetry": "Bu (⊥ b)", "relative_intensity": 0, "raman_active": false, "kinetic_energy": "Sr 53%, Ba 36%"}, {"frequency_cm-1": 181, "symmetry": "Ag", "relative_intensity": null, "raman_active": true, "kinetic_energy": "O 84%"}, {"frequency_cm-1": 188, "symmetry": "Ag", "relative_intensity": null, "raman_active": true, "kinetic_energy": "Sr 80%"}, {"frequency_cm-1": 226, "symmetry": "Ag", "relative_intensity": null, "raman_active": true, "kinetic_energy": "O 82%, Sr 18%"}, {"frequency_cm-1": 245, "symmetry": "Bg", "relative_intensity": null, "raman_active": true, "kinetic_energy": "O 99%"}, {"frequency_cm-1": 250, "symmetry": "Bu (⊥ b)", "relative_intensity": 18, "raman_active": false, "kinetic_energy": "O 93%"}, {"frequency_cm-1": 253, "symmetry": "Bu (⊥ b)", "relative_intensity": 13, "raman_active": false, "kinetic_energy": "O 88%"}, {"frequency_cm-1": 268, "symmetry": "Au (∥ b)", "relative_intensity": 0, "raman_active": false, "kinetic_energy": "O 100%"}, {"frequency_cm-1": 297, "symmetry": "Bu (⊥ b)", "relative_intensity": 7, "raman_active": false, "kinetic_energy": "O 96%"}, {"frequency_cm-1": 302, "symmetry": "Bu (⊥ b)", "relative_intensity": 6, "raman_active": false, "kinetic_energy": "O 89%"}, {"frequency_cm-1": 305, "symmetry": "Au (∥ b)", "relative_intensity": 20, "raman_active": false, "kinetic_energy": "O 93%"}, {"frequency_cm-1": 310, "symmetry": "Ag", "relative_intensity": null, "raman_active": true, "kinetic_energy": "O 98%"}, {"frequency_cm-1": 329, "symmetry": "Bg", "relative_intensity": null, "raman_active": true, "kinetic_energy": "O 95%"}, {"frequency_cm-1": 346, "symmetry": "Ag", "relative_intensity": null, "raman_active": true, "kinetic_energy": "O 95%"}, {"frequency_cm-1": 452, "symmetry": "Bu (⊥ b)", "relative_intensity": 96, "raman_active": false, "kinetic_energy": "O 90%", "motion": "stretches Pt–O"}, {"frequency_cm-1": 483, "symmetry": "Ag", "relative_intensity": null, "raman_active": true, "kinetic_energy": "O 91%", "motion": "stretches Pt–O"}, {"frequency_cm-1": 545, "symmetry": "Bu (⊥ b)", "relative_intensity": 0, "raman_active": false, "kinetic_energy": "O 100%", "motion": "stretches Pt–O"}, {"frequency_cm-1": 550, "symmetry": "Ag", "relative_intensity": null, "raman_active": true, "kinetic_energy": "O 100%", "motion": "stretches Pt–O"}, {"frequency_cm-1": 593, "symmetry": "Bg", "relative_intensity": null, "raman_active": true, "kinetic_energy": "O 91%", "motion": "stretches Pt–O"}, {"frequency_cm-1": 596, "symmetry": "Au (∥ b)", "relative_intensity": 100, "raman_active": false, "kinetic_energy": "O 91%", "motion": "stretches Pt–O"}]}, "structure": {"cell": {"a": 13.577, "b": 4.006, "c": 7.556, "beta": 106.12}, "sites": [["Ba", "4i", 0.1444, 0, 0.0743], ["Sr", "4i", 0.148, 0, 0.5717], ["Pt", "4i", 0.4995, 0, 0.7456], ["O", "4i", 0.0007, 0, 0.712], ["O", "4i", 0.3406, 0, 0.6602], ["O", "4i", 0.3425, 0, 0.1814]], "relaxed_in": "r²SCAN", "starting_structure": "a calculated one from the Alexandria database"}, "ground_state": {"method": "r²SCAN", "program": "dft", "energy_above_hull_meV_per_atom": 6, "magnetic_order": "none"}, "notes_on_the_results": {"notes": ["The second strongest line, at 452 cm⁻¹, is 96% as strong as the strongest, so a small error could make them change places.", "The Born charges, as means over directions and each element's atoms, are 2.84 for Ba, 2.71 for Sr, 1.25 for Pt and −2.27 for O. A line's dipole needn't follow from the mean Born charges, since their principal values run from −1.30 to 2.95 for Pt and from −4.65 to −1.09 for O.", "The remaining notes are on the crystal's structure and ground state.", "In our tests on compounds of Rh, Ir, Pd, Pt or Au with oxygen or a halogen, so narrow a gap in r²SCAN was typically 45 to 65% narrower than HSE06's, which may itself be too wide."]}, "run_times": {"this_property": ["r²SCAN DFPT Γ-point phonons, permittivity and Born charges with their ground state (12 atoms, 120 k-points, 810-point k-mesh for the density and further k-points of its own for the field's response): 72 s on 16 vCPUs (AMD EPYC)."]}}